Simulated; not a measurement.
{"formula": "MnTiTe4", "space_group": "P2/m", "property": "relaxed structure and formation energy", "method": {"name": "r²SCAN+rVV10", "program": "dft", "known_error": "On layered crystals in our tests, it missed measured formation enthalpies by 0.08 eV per atom and volumes by 1.9% on average. Its competing phases and elements may have used any of our builds. Put on one zero, their energies agreed within 0.13 meV per atom in nine of ten, but about one magnetic run in fifty ended in another state."}, "notes": ["A learned potential took the relaxation's first steps, and DFT finished it. No distortion of lower symmetry was looked for, except any that an order of spins or orbitals brings, so the crystal may be unstable against one.", "The values with spin–orbit coupling rest on a further run, with no atom moved and the spins started along c. All the others leave it out.", "The hull is built from a list of measured and predicted phases of these elements, in the same method. Most of those were relaxed by a learned potential and then loosely by DFT, which in a few left the potential's cell as it was.", "In our tests the cohesive energies of 22 transition metals missed by 0.4 eV per atom on average, and a compound carries its elements' errors in proportion.", "The states at the Fermi level are averaged over about 0.1 eV.", "A label such as Te1 counts that element's sites, in the structure's order.", "The formation energy is relative to antiferromagnetic δ-Mn (lower in r²SCAN+rVV10 than its usual form), ω-Ti (lower in r²SCAN+rVV10 than its usual form) and trigonal Te.", "r²SCAN+rVV10 can give a metal moments that are too large, or that the real one lacks, and can choose the wrong order."], "values": {"formation_energy_eV_per_atom": -0.593, "energy_above_hull_meV_per_atom": 27, "cohesive_energy_eV_per_atom": 3.66, "band_gap_eV": 0.0, "states_at_fermi_level_per_eV_per_atom": 0.41, "unenhanced_sommerfeld_coefficient_mJ_per_K2_per_mol_of_atoms": 0.97, "density_g_per_cm3": 6.25, "volume_Å3_per_atom": 27.17, "magnetic_order": "ferromagnetic", "kind_of_order_is_decided_in_this_method": true, "net_moment_μB_per_formula_unit": 3.35, "formation_energy_with_spin_orbit_eV_per_atom": -0.594, "band_gap_with_spin_orbit_eV": 0.0, "states_at_fermi_level_with_spin_orbit_per_eV_per_atom": 0.39, "dimensions_of_bonding": 2, "is_polar": false, "nearest_neighbours_Å": {"Mn–Te": 2.72, "Ti–Te": 2.73}, "neighbours": {"Mn": "6 Te (4 at 2.72 and 2 at 2.75 Å) [MnTe₆ octahedron]", "Ti": "6 Te (2 at 2.73 and 4 at 2.77 Å) [TiTe₆ octahedron]", "Te1": "1 Mn at 2.75 Å and 2 Ti at 2.77 Å", "Te2": "2 Mn at 2.72 Å and 1 Ti at 2.73 Å"}, "shortest_distances_of_other_pairs_Å": {"Mn–Ti": 3.83, "Mn–Mn": 3.85, "Ti–Ti": 3.85}, "lowest_mixture_of_other_formulas": [{"formula": "MnTe2", "space_group": "P-3m1", "share_of_atoms": 0.5, "formation_energy_eV_per_atom": -0.41, "structure_is_by_analogy": true}, {"formula": "TiTe2", "space_group": "P-3m1", "share_of_atoms": 0.5, "formation_energy_eV_per_atom": -0.831}], "energy_above_that_mixture_meV_per_atom": 27}, "structure": {"cell": {"a": 6.62, "b": 3.855, "c": 6.389, "beta": 90.58}, "sites": [["Mn", "1a", 0, 0, 0], ["Ti", "1e", 0.5, 0.5, 0], ["Te", "2m", 0.3295, 0, 0.7421], ["Te", "2n", 0.1661, 0.5, 0.2483]], "relaxed_in": "r²SCAN+rVV10", "before_relaxation": {"source": "a calculated one from the Alexandria database", "space_group": "P2/m", "cell": {"a": 6.572, "b": 3.79, "c": 6.644, "beta": 90.07}, "sites": [["Mn", "1a", 0, 0, 0], ["Ti", "1e", 0.5, 0.5, 0], ["Te", "2m", 0.3266, 0, 0.7468], ["Te", "2n", 0.1605, 0.5, 0.2431]]}}, "notes_on_the_results": {"notes": ["Through its 6 Te, Mn shares edges with 2 Mn and 4 Ti. Through its 6 Te, Ti shares edges with 4 Mn and 2 Ti.", "The strongest bonds, judged by their lengths, form layers, and the shortest contact between those is Te–Te at 3.84 Å.", "Another structure of this formula, one built by analogy with a form of TiTaTe₄, in space group P-3m1, lies 14 meV per atom below the crystal. That structure has a formation energy of −0.607 eV per atom and 27.1 Å³ per atom, and is listed with 6 atoms in its primitive cell. On its own mesh of k-points, that structure's gap is zero in r²SCAN+rVV10 (a full calculation may find another magnetic order, and a gap that differs by about 1 eV).", "The MnTe₂ in the mixture lies 5 meV per atom below a measured form, which is in space group Pa-3 (COD 1011352)."]}, "run_times": {"relaxation_and_ground_state": ["The learned potential PET-OMat, first guess at the structure, which DFT may not use (6 atoms): 7 s on 4 vCPUs (AMD EPYC).", "r²SCAN+rVV10 single point, 2 runs (6 atoms, spin-polarised): 12 s (54 k-points) and 21 s (192 k-points, light settings) on 4 vCPUs (Intel Xeon).", "r²SCAN+rVV10 single point, 8 runs (spin-polarised, light settings): from 8 s (12 atoms, 96 k-points) to 38 s (24 atoms, 48 k-points) on 16 vCPUs, summing to 2.0 min.", "r²SCAN+rVV10 relaxation, 6 runs (spin-polarised): from 15 s (6 atoms, 224 k-points, 2 steps) to 88 s (24 atoms, 140 k-points, 4 steps) on 16 vCPUs, summing to 4.1 min.", "r²SCAN+rVV10 single point with band energies (6 atoms, 560 k-points, bands at 361 k-points, spin-polarised): 36 s on 16 vCPUs (Intel Xeon).", "r²SCAN+rVV10 single point with density of states (6 atoms, 128 k-points, 1,024-point k-mesh for the density of states, spin-polarised): 25 s on 16 vCPUs (Intel Xeon).", "r²SCAN+rVV10+SOC single point with density of states (6 atoms, 128 k-points, 1,024-point k-mesh for the density of states): 46 s on 16 vCPUs (Intel Xeon).", "Together these used 2.2 vCPU-hours."]}}